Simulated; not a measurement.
{"formula": "Nb4CuC2S", "space_group": "P-6m2", "property": "optical response and colour of a metal", "method": {"name": "r²SCAN", "program": "dft", "known_error": "In our tests on 21 metals, its reflectance near 633 nm missed the measured one by 4 percentage points in the median, but by 19 to 28 in copper, TiN and AuAl₂, and in an earlier test by 38 in VN."}, "notes": ["The spectrum is that of independent particles, without local fields or spin–orbit coupling. The free electrons' damping isn't calculated, but taken as 0.1 eV. The transitions between bands are smeared by 0.1 eV, and their lifetimes, which would smooth peaks and dips, are left out.", "A reflectance is a flat surface's at normal incidence, and the colour is that of its mirror reflection in daylight. They and ε are means over polarisations. The film is free-standing and has that mean ε, and the sunlight is AM1.5G. The sphere is far smaller than the wavelength, and a value for a range is a mean over photon energy. The dip is the lowest clear local minimum from 390 to 750 nm, and its place is only rough.", "The lowest plasmon is taken as the first energy at which ε₁ rises through zero with an ε₂ under 2, or under 5 if that zero is sharp. The strongest peak of energy loss can lie far higher. Over 8 eV ε₁ often grazes zero, so the plasmon can be many eV wide, and another zero could have counted. Its energy hasn't been tested against measurement."], "values": {"unscreened_plasma_energy_of_free_electrons_eV": 3.21, "least_unscreened_plasma_energy_over_polarisations_eV": 2.95, "polarisation_of_plasmon_and_onset": "across c", "lowest_plasmon_eV": 21.5, "interband_onset_eV": null, "reflectance_percent": {"450 nm": 51, "550 nm": 52, "633 nm": 54, "650 nm": 55}, "permittivity_at_633_nm": {"ε1": -1.7, "ε2": 18}, "dip_in_reflectance": {"wavelength_nm": 490, "reflectance_percent": 46}, "interband_ε2": {"0.5 eV": 68, "0.75 eV": 74, "1 eV": 70, "1.25 eV": 46, "1.5 eV": 28, "2 eV": 17, "3 eV": 17, "5 eV": 11}, "plasmonic_quality_−ε1/ε2_at_633_nm": 0.1, "colour_CIELAB": {"L*": 76, "a*": 2, "b*": 1, "C*": 2}, "sunlight_absorbed_by_an_opaque_piece_percent": 40, "daylight_through_a_10_nm_film_percent": 26, "width_of_hyperbolic_range_eV": 0.0, "absorption_of_a_small_sphere_in_water_um2_per_um3": {"400 to 700 nm": 14, "700 to 1350 nm": 4.3}, "mean_interband_ε2_from_800_to_2500_nm": 58}, "structure": {"cell": {"a": 3.237, "c": 12.152}, "sites": [["Nb", "2g", 0, 0, 0.3549], ["Nb", "2h", "1/3", "2/3", 0.1646], ["Cu", "1a", 0, 0, 0], ["C", "2i", "2/3", "1/3", 0.2545], ["S", "1d", "1/3", "2/3", 0.5]], "relaxed_in": "r²SCAN", "starting_structure": "a calculated one from the Open Quantum Materials Database"}, "ground_state": {"method": "r²SCAN", "program": "dft", "energy_above_hull_meV_per_atom": 94, "magnetic_order": "none"}, "notes_on_the_results": {"notes": ["The free electrons' plasma energy is 3.21 eV (3.3 across c and 2.9 along c). The plasmon is given for light polarised across c, where the crystal conducts best. That polarisation's ε₁ first rises through zero at 0.37 eV, but with an ε₂ of 73 that is too damped to count as a plasmon. The lowest zero that is sharp, or has little loss, is the plasmon at 21.50 eV.", "Up to 8 eV, the mean ε₂ of the transitions between bands has a local peak of 76 at 0.8 eV. For light polarised across c, the ε₂ of the transitions between bands is already over 1 at 0.3 eV, the lowest energy that is looked at, so no onset is given. A clear window, in which it stays under 1 just above the plasmon, is looked for only where the plasmon lies under 5 eV.", "Between 0.5 and 5 eV, a small sphere of it in water absorbs with its most prominent peak at 2.41 eV, where its cross-section for each volume is 16 μm² per μm³ and ε is 1.2 + 13i for the polarisation that absorbs most. By 5 eV that cross-section has risen further, to 41. The sphere's plasmon needs ε₁ near −3.5 and a small ε₂.", "From 3.51 eV to 4.14 eV, ε₁ is negative for one polarisation and positive for another, and that is the widest of several such stretches. But to count as hyperbolic it has to be larger in size than ε₂ in both, and no such range is 0.05 eV wide. Within that stretch it comes nearest at 3.88 eV, where ε is 1.2 + 8.3i across c and −0.75 + 13i along c."]}, "run_times": {"this_property": ["r²SCAN single point with independent-particle optics (8 atoms, 676 k-points, 99 bands, k·p interpolation between the k-points): 86 s on 4 vCPUs (Intel Xeon)."]}}